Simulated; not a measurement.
{"material": "amorphous SiO₂/largely crystalline HfO₂ with an oxide layer of 75% Al and 25% W", "family": "dipole layers between amorphous silica and largely crystalline hafnia", "design": {"dopant": "W", "codopant": "Al", "share": 75}, "added_cations_1e14_per_cm2": {"Al": 5.44, "W": 1.81}, "method": "Learned potentials made this structure. NEP89 quenched the two films, and PET-MAD relaxed them, and then, with every mass set to 25 u, melted the middle of the stack at 5000 K, held it at 3200 K for 4.5 ps, cooled it to 1400 K in 9 ps and then to 100 K, and relaxed it. r²SCAN at 500 eV (PAW, Γ point, dipole correction) then relaxed it for up to 12 steps, towards 0.12 eV/Å. Atoms tagged 0 stayed where the potentials put them, and those tagged 2 moved as one body. The undoped stacks' and crystalline oxides' values were calculated beforehand in the DFT code, with the same PAW files. A threshold shift is the vacuum step of a blank, which is the same stack with a layer of HfO₂, less this stack's.", "check_against_measurements": "This method missed its check: for six elements, differences between mean shifts were 0.32 V off, where 0.25 was allowed and predicting no change gives 0.44. That supports a large change's direction, and not its size. The other quantities are unchecked. Measured with Al alone, in other stacks: +40 mV for each 10¹⁴/cm² (Suarez-Segovia et al., IEEE Electron Device Letters), and +0.12 V for 0.56 nm of its oxide (Zheng et al., IEEE Transactions on Electron Devices, 2022). No measured shift was compared for W.", "limits": "There is no silicon channel, gate metal or fixed charge, and the layer was put at the interface by hand. The potentials have no explicit long-range electrostatics. PET-MAD's energies favour large dipoles more than r²SCAN's do, so it probably exaggerates differences between layers. The slab's free faces can set its gap. The melt's height is fixed by an assumed volume for each oxide, which the added thickness mostly repeats.", "note": "This is one small glass. Its step scatters from glass to glass by 0.6 to 1.2 V, depending on the layer, so only the mean of many is a prediction. A state's shares are as the DFT code divides it among the atoms, and another division would give other shares.", "zero_of_the_shifts": "The blank only adds HfO₂ to HfO₂, which should shift nothing, yet its vacuum step lies 0.26 ± 0.05 V from that of the stack with no layer, for an unknown cause. So the zero of these shifts is unsure by about that much, and those from the blank were mostly more negative than the measured ones.", "threshold_shift_of_all_cells_V": {"mean": 0.065, "standard_error": 0.077, "cells": 125, "mean_from_the_stack_with_no_layer": 0.329}, "r2SCAN": {"vacuum_step_hafnia_less_silica_eV": -0.619, "slab_gap_eV": 2.799, "highest_filled_state_shares": {"O": 0.95, "Si": 0.0, "Hf": 0.05, "Al": 0.0, "W": 0.0}, "lowest_empty_state_shares": {"O": 0.43, "Si": 0.01, "Hf": 0.01, "Al": 0.01, "W": 0.55}, "threshold_shift_V": -0.483, "largest_force_left_eV_per_angstrom": 0.059, "dopants": {"Al": {"effective_coordination_number": 4.03, "oxygen_bond_angstrom": 1.767, "share_of_its_oxygens_on_Si": 0.32, "share_of_its_oxygens_on_Hf": 0.55}, "W": {"effective_coordination_number": 4.37, "oxygen_bond_angstrom": 1.806, "share_of_its_oxygens_on_Si": 0.22, "share_of_its_oxygens_on_Hf": 0.33}}, "Si_O_Si_bridges": 44, "oxygens_on_one_Si": 8, "O_O_bonds": 0}, "structure_from_the_learned_potentials": {"cell_angstrom": [10.5, 10.5, 29.0], "elements": "O Si O Si O O Si Si O Si O Si O O O O Si O O O O Si Si O O O Si O O O O O Si O O O O Si O O O O Si O O Si Si Si O O O Si O O Si O O O O O O Si Si O O O O O Si Si Si Si O O O O O Hf O Hf O Hf O O O O Hf O O O Hf O O O Hf Hf O O O O O Hf O O O Hf O O O O O Hf Hf Hf Hf Hf Hf O O Hf O O O O Hf Hf O Hf O O Hf O Hf O O O O Hf Hf Hf O O O O Al O W O O O Al O O O Al O O O Al O O O O Al W O Al", "tags": "11000111100000111010100001100110101010001001010000001100100111111111110012121112111122121221121111122122122212211212212221221212222211112212121111111111111111111111111", "positions_angstrom": [[8.737, 10.046, 13.906], [6.704, 2.466, 11.237], [5.775, 4.204, 5.643], [0.482, 7.724, 6.286], [7.397, 4.171, 7.653], [2.37, 3.969, 10.233], [5.531, 10.494, 10.776], [1.785, 8.169, 12.213], [6.12, 3.843, 11.786], [7.151, 4.893, 6.206], [1.87, 5.605, 8.522], [2.647, 4.184, 8.532], [4.549, 8.046, 6.544], [10.038, 4.964, 7.518], [7.036, 2.751, 9.708], [6.124, 6.542, 11.347], [5.117, 6.653, 9.988], [0.224, 9.252, 5.742], [7.729, 8.024, 10.186], [6.677, 8.81, 7.657], [5.519, 1.444, 11.467], [1.114, 0.074, 6.194], [10.056, 5.0, 5.886], [2.691, 8.866, 8.447], [0.391, 0.531, 7.563], [2.081, 6.603, 11.673], [2.905, 5.168, 11.294], [0.072, 7.45, 7.862], [1.223, 1.496, 5.413], [10.142, 5.773, 10.06], [10.405, 0.868, 12.362], [8.544, 4.627, 5.382], [3.242, 9.145, 9.902], [0.797, 4.043, 5.406], [3.444, 4.684, 12.731], [3.434, 2.932, 5.697], [6.713, 10.36, 9.656], [5.918, 7.465, 7.175], [4.088, 4.281, 7.796], [10.306, 6.548, 5.404], [4.364, 8.022, 10.214], [8.363, 1.619, 7.748], [0.286, 5.98, 8.542], [10.022, 3.362, 11.206], [2.669, 10.062, 6.248], [6.634, 5.252, 12.292], [9.507, 0.617, 8.37], [7.537, 9.067, 9.003], [5.611, 6.534, 8.467], [2.092, 7.518, 6.234], [8.942, 9.605, 8.475], [4.738, 3.371, 6.6], [8.065, 1.898, 11.904], [9.786, 1.161, 9.869], [7.131, 2.637, 8.137], [1.788, 3.089, 7.66], [8.234, 5.278, 11.977], [5.706, 2.26, 7.37], [6.842, 6.506, 6.238], [6.041, 4.681, 16.442], [4.071, 0.002, 10.051], [9.581, 1.794, 11.321], [4.346, 4.828, 14.135], [4.16, 5.456, 10.31], [3.691, 5.957, 15.061], [1.994, 9.074, 10.889], [5.828, 9.411, 11.912], [0.752, 10.419, 14.634], [10.255, 10.082, 13.362], [9.704, 4.926, 11.368], [1.808, 2.898, 6.022], [3.081, 8.616, 6.882], [0.08, 5.278, 12.756], [2.226, 8.751, 23.614], [7.521, 2.965, 18.127], [5.726, 8.749, 23.61], [7.224, 8.096, 18.415], [0.615, 6.594, 19.419], [9.278, 7.644, 19.802], [3.977, 2.352, 23.176], [2.205, 2.475, 19.316], [3.966, 1.291, 19.414], [2.928, 0.869, 15.392], [1.075, 0.16, 17.656], [3.979, 3.821, 21.785], [7.478, 3.82, 21.794], [5.639, 3.848, 18.152], [2.235, 6.308, 23.558], [4.54, 7.995, 18.52], [0.476, 3.824, 21.798], [7.476, 2.347, 23.181], [7.609, 7.882, 13.34], [5.719, 10.425, 19.853], [9.226, 6.307, 23.566], [3.781, 6.365, 19.422], [0.533, 1.228, 19.43], [3.906, 10.377, 17.945], [7.551, 0.123, 18.026], [2.241, 7.748, 19.954], [2.23, 3.5, 23.606], [7.48, 1.095, 21.594], [5.767, 9.511, 17.972], [3.984, 6.349, 21.6], [0.468, 1.098, 21.6], [0.413, 8.222, 18.108], [5.729, 4.938, 22.082], [0.474, 9.07, 21.8], [7.479, 6.348, 21.603], [6.276, 9.638, 15.751], [3.975, 9.069, 21.793], [9.224, 3.498, 23.614], [9.32, 3.838, 18.441], [0.996, 1.51, 16.158], [3.978, 7.6, 23.187], [2.379, 8.944, 18.25], [0.476, 7.603, 23.194], [9.226, 4.939, 22.09], [2.218, 10.454, 19.938], [5.727, 1.055, 23.546], [7.476, 7.6, 23.19], [3.975, 1.094, 21.594], [9.396, 10.402, 19.848], [7.478, 9.067, 21.796], [5.728, 6.305, 23.56], [9.073, 9.079, 18.342], [0.475, 2.351, 23.184], [5.642, 2.474, 19.809], [5.727, 10.183, 22.077], [0.478, 6.35, 21.608], [9.224, 8.75, 23.618], [2.225, 10.186, 22.083], [5.724, 3.497, 23.607], [7.664, 6.467, 19.512], [2.124, 5.138, 19.995], [8.222, 5.54, 17.762], [9.234, 5.149, 20.016], [2.224, 1.059, 23.551], [9.224, 10.187, 22.084], [7.456, 1.459, 19.523], [2.229, 4.94, 22.084], [4.666, 2.211, 17.478], [9.222, 1.056, 23.557], [10.294, 2.263, 17.568], [5.809, 5.453, 19.729], [2.138, 4.011, 18.348], [2.593, 8.58, 16.097], [10.484, 4.843, 14.521], [1.018, 6.011, 15.348], [5.892, 5.398, 13.712], [2.23, 3.01, 16.701], [7.447, 5.561, 16.17], [0.372, 3.142, 14.732], [3.795, 4.651, 18.258], [2.424, 6.712, 17.775], [6.988, 8.16, 11.769], [7.261, 7.192, 15.697], [2.733, 8.707, 13.401], [9.325, 2.437, 19.899], [2.565, 6.801, 16.035], [8.819, 4.971, 15.12], [0.554, 4.86, 18.082], [9.001, 9.007, 16.237], [0.255, 8.642, 12.704], [3.75, 2.353, 15.983], [7.686, 8.808, 15.014], [4.355, 3.346, 14.727], [2.462, 9.737, 14.795]]}, "structure_after_r2SCAN": {"cell_angstrom": [10.5, 10.5, 29.0], "elements": "O Si O Si O O Si Si O Si O Si O O O O Si O O O O Si Si O O O Si O O O O O Si O O O O Si O O O O Si O O Si Si Si O O O Si O O Si O O O O O O Si Si O O O O O Si Si Si Si O O O O O Hf O Hf O Hf O O O O Hf O O O Hf O O O Hf Hf O O O O O Hf O O O Hf O O O O O Hf Hf Hf Hf Hf Hf O O Hf O O O O Hf Hf O Hf O O Hf O Hf O O O O Hf Hf Hf O O O O Al O W O O O Al O O O Al O O O Al O O O O Al W O Al", "tags": "11000111100000111010100001100110101010001001010000001100100111111111110012121112111122121221121111122122122212211212212221221212222211112212121111111111111111111111111", "positions_angstrom": [[9.011, 9.794, 13.962], [6.79, 2.334, 11.248], [5.775, 4.204, 5.643], [0.482, 7.724, 6.286], [7.397, 4.171, 7.653], [2.43, 3.884, 10.189], [5.564, 10.381, 10.868], [1.922, 7.932, 12.176], [6.244, 3.737, 11.75], [7.151, 4.893, 6.206], [1.87, 5.605, 8.522], [2.647, 4.184, 8.532], [4.549, 8.046, 6.544], [10.038, 4.964, 7.518], [7.054, 2.644, 9.706], [6.256, 6.43, 11.292], [5.174, 6.556, 10.003], [0.224, 9.252, 5.742], [7.777, 7.978, 10.129], [6.677, 8.81, 7.657], [5.6, 1.332, 11.549], [1.114, 0.074, 6.194], [10.056, 5.0, 5.886], [2.691, 8.866, 8.447], [0.391, 0.531, 7.563], [2.212, 6.389, 11.626], [3.038, 4.983, 11.289], [0.072, 7.45, 7.862], [1.223, 1.496, 5.413], [10.196, 5.678, 10.058], [10.516, 0.659, 12.334], [8.544, 4.627, 5.382], [3.264, 9.033, 9.918], [0.797, 4.043, 5.406], [3.554, 4.425, 12.703], [3.434, 2.932, 5.697], [6.698, 10.308, 9.693], [5.918, 7.465, 7.175], [4.088, 4.281, 7.796], [10.306, 6.548, 5.404], [4.37, 7.895, 10.239], [8.363, 1.619, 7.748], [0.286, 5.98, 8.542], [10.14, 3.214, 11.229], [2.669, 10.062, 6.248], [6.777, 5.141, 12.242], [9.507, 0.617, 8.37], [7.537, 9.067, 9.003], [5.611, 6.534, 8.467], [2.092, 7.518, 6.234], [8.942, 9.605, 8.475], [4.738, 3.371, 6.6], [8.158, 1.756, 11.896], [9.844, 1.092, 9.866], [7.131, 2.637, 8.137], [1.788, 3.089, 7.66], [8.373, 5.137, 11.956], [5.706, 2.26, 7.37], [6.842, 6.506, 6.238], [6.508, 4.168, 16.283], [4.082, -0.121, 10.191], [9.686, 1.647, 11.349], [4.572, 4.49, 14.044], [4.303, 5.295, 10.324], [3.918, 5.505, 15.072], [1.995, 8.869, 10.859], [5.929, 9.266, 11.95], [1.114, 10.161, 14.521], [10.494, 9.862, 13.348], [9.836, 4.786, 11.362], [1.808, 2.898, 6.022], [3.081, 8.616, 6.882], [0.28, 5.112, 12.701], [2.762, 8.258, 23.478], [8.027, 2.498, 18.005], [6.262, 8.256, 23.474], [7.699, 7.629, 18.331], [1.146, 6.152, 19.298], [9.79, 7.174, 19.668], [4.513, 1.858, 23.04], [2.719, 2.027, 19.181], [4.472, 0.846, 19.288], [3.387, 0.479, 15.248], [1.612, -0.223, 17.525], [4.515, 3.328, 21.65], [8.015, 3.327, 21.659], [6.143, 3.379, 18.02], [2.771, 5.815, 23.423], [4.999, 7.534, 18.343], [1.012, 3.331, 21.662], [8.012, 1.854, 23.045], [7.87, 7.662, 13.21], [6.243, 9.954, 19.736], [9.762, 5.814, 23.43], [4.298, 5.913, 19.302], [1.041, 0.783, 19.305], [4.424, 9.942, 17.832], [8.072, -0.343, 17.906], [2.764, 7.299, 19.866], [2.766, 3.006, 23.47], [8.017, 0.602, 21.459], [6.26, 9.047, 17.883], [4.521, 5.856, 21.464], [1.005, 0.605, 21.464], [0.923, 7.827, 18.013], [6.265, 4.445, 21.947], [1.01, 8.576, 21.665], [8.015, 5.854, 21.468], [6.672, 9.234, 15.722], [4.511, 8.576, 21.658], [9.76, 3.005, 23.478], [9.809, 3.398, 18.311], [1.475, 1.156, 16.052], [4.514, 7.107, 23.051], [2.883, 8.528, 18.166], [1.012, 7.11, 23.058], [9.762, 4.446, 21.954], [2.734, 9.997, 19.809], [6.264, 0.562, 23.41], [8.013, 7.106, 23.054], [4.511, 0.601, 21.459], [9.916, 9.943, 19.714], [8.015, 8.574, 21.66], [6.264, 5.812, 23.424], [9.562, 8.605, 18.228], [1.011, 1.858, 23.048], [6.153, 2.002, 19.67], [6.264, 9.69, 21.941], [1.015, 5.857, 21.473], [9.76, 8.257, 23.482], [2.761, 9.693, 21.947], [6.26, 3.004, 23.471], [8.174, 5.998, 19.399], [2.65, 4.672, 19.858], [8.689, 5.098, 17.624], [9.738, 4.683, 19.884], [2.761, 0.566, 23.415], [9.761, 9.694, 21.948], [7.986, 0.992, 19.393], [2.766, 4.447, 21.948], [5.15, 1.781, 17.315], [9.759, 0.563, 23.421], [10.76, 1.834, 17.438], [6.327, 4.988, 19.6], [2.656, 3.58, 18.23], [2.956, 8.2, 15.989], [10.844, 4.537, 14.432], [1.272, 5.76, 15.301], [6.02, 5.261, 13.642], [2.729, 2.618, 16.586], [7.85, 5.143, 16.077], [0.876, 2.874, 14.601], [4.312, 4.223, 18.126], [2.849, 6.276, 17.709], [7.105, 8.038, 11.737], [7.595, 6.745, 15.54], [2.982, 8.409, 13.278], [9.849, 1.991, 19.774], [2.85, 6.435, 15.989], [9.176, 4.518, 15.008], [1.056, 4.404, 17.962], [9.435, 8.455, 16.112], [0.423, 8.388, 12.727], [4.226, 1.959, 15.826], [8.047, 8.4, 14.957], [4.722, 2.975, 14.522], [2.817, 9.385, 14.71]]}, "run_times": ["melt and quench of 2 cells with the learned potential PET-MAD, 64 runs (167 atoms): 2,477 to 5,431 s each on 4 vCPUs (AMD EPYC, Intel Xeon).", "r²SCAN relaxation, 128 runs (167 atoms): 90 to 1,024 s each on 16 vCPUs (AMD EPYC, Intel Xeon).", "HSE06 single point, 4 runs (167 atoms): 403 to 511 s each on 16 vCPUs (AMD EPYC)."]}